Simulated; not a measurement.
{"material": "amorphous SiO₂/largely crystalline HfO₂ with an oxide layer of Gd", "family": "dipole layers between amorphous silica and largely crystalline hafnia", "design": {"dopant": "Gd", "codopant": null, "share": 50}, "added_cations_1e14_per_cm2": {"Gd": 7.26}, "method": "Learned potentials made this structure. NEP89 quenched the two films, and PET-MAD relaxed them, and then, with every mass set to 25 u, melted the middle of the stack at 5000 K, held it at 3200 K for 4.5 ps, cooled it to 1400 K in 9 ps and then to 100 K, and relaxed it. r²SCAN in VASP at 420 eV (PAW, Γ point, dipole correction) then relaxed it for up to 12 steps, towards 0.12 eV/Å. Atoms tagged 0 stayed where the potentials put them, and those tagged 2 moved as one body. A threshold shift is the vacuum step of a blank, which is the same stack with a layer of HfO₂, less this stack's. The learned potential is poor for open 4f shells, so it melted Y in place of Gd, and only the DFT relaxation tells the two apart. There Gd is trivalent, with its 4f electrons held in the core, so their levels are left out of the gap. Our DFT code has no PAW file of Eu, Gd or Yb with 4f in the core, so VASP calculated these cells. The undoped ones are our DFT code's.", "check_against_measurements": "This method missed its check: for six elements, differences between mean shifts were 0.32 V off, where 0.25 was allowed and predicting no change gives 0.44. That supports a large change's direction, and not its size. The other quantities are unchecked. Measured with Gd alone, in other stacks: about −0.35 V from a cap of unknown dose, though +0.11 V without the gate's silicon overlayer (Caraveo-Frescas et al., Applied Physics Letters, 2012).", "limits": "There is no silicon channel, gate metal or fixed charge, and the layer was put at the interface by hand. The potentials have no explicit long-range electrostatics. PET-MAD's energies favour large dipoles more than r²SCAN's do, so it probably exaggerates differences between layers. The slab's free faces can set its gap. The melt's height is fixed by an assumed volume for each oxide, which the added thickness mostly repeats.", "note": "This is one small glass. Its step scatters from glass to glass by 0.6 to 1.2 V, depending on the layer, so only the mean of many is a prediction. A state's shares are of its weight inside VASP's PAW spheres, and another division would give other shares.", "zero_of_the_shifts": "The blank only adds HfO₂ to HfO₂, which should shift nothing, yet its vacuum step lies 0.26 ± 0.05 V from that of the stack with no layer, for an unknown cause. So the zero of these shifts is unsure by about that much, and those from the blank were mostly more negative than the measured ones.", "threshold_shift_of_all_cells_V": {"mean": -0.396, "standard_error": 0.07, "cells": 127, "mean_from_the_stack_with_no_layer": -0.132}, "r2SCAN": {"vacuum_step_hafnia_less_silica_eV": -0.529, "slab_gap_eV": 4.296, "highest_filled_state_shares": {"O": 0.91, "Si": 0.0, "Hf": 0.0, "Gd": 0.09}, "lowest_empty_state_shares": {"O": 0.15, "Si": 0.0, "Hf": 0.85, "Gd": 0.0}, "threshold_shift_V": -0.018, "largest_force_left_eV_per_angstrom": 0.279, "dopants": {"Gd": {"effective_coordination_number": 4.99, "oxygen_bond_angstrom": 2.261, "share_of_its_oxygens_on_Si": 0.48, "share_of_its_oxygens_on_Hf": 0.44}}, "Si_O_Si_bridges": 40, "oxygens_on_one_Si": 15, "O_O_bonds": 0}, "structure_from_the_learned_potentials": {"cell_angstrom": [10.5, 10.5, 29.0], "elements": "O O Si Si O O O O O Si O O O Si Si Si O O Si O Si O O Si O Si O Si O O O O O O O Si Si O Si O Si Si Si O O O Si Si O Si O O O O Si O O Si O O O O O O Si O O O O O Si O Hf O O O O Hf Hf Hf O O O O O Hf O Hf O Hf O O O O Hf Hf O O Hf O O O Hf Hf Hf O O O O Hf O O Hf O O Hf Hf O O O O O O O O Hf O Hf O O O O Hf O O O Hf Hf O Hf O O Hf O O O O Gd Gd O O O O O O O Gd Gd O Gd Gd Gd O Gd", "tags": "01011100010100111110101100111011011000000010000101000001101110110101001122121222111121212111222212121112122211222112112212211112111212212221121211111111111111111111", "positions_angstrom": [[4.548, 9.423, 6.285], [9.856, 3.498, 9.352], [1.286, 8.733, 8.894], [0.573, 2.515, 9.858], [0.412, 6.481, 14.51], [3.52, 0.254, 10.174], [8.358, 1.677, 8.456], [8.595, 7.397, 7.749], [8.01, 4.345, 7.561], [4.354, 6.625, 10.258], [7.079, 8.586, 5.796], [0.192, 1.575, 11.103], [4.397, 6.359, 8.672], [4.321, 5.8, 7.176], [7.46, 9.307, 15.068], [3.058, 9.484, 11.048], [9.299, 8.736, 10.163], [9.417, 5.093, 12.676], [0.082, 6.097, 12.932], [0.946, 1.65, 8.438], [9.323, 7.311, 9.227], [2.76, 8.645, 8.207], [5.942, 1.234, 9.682], [5.614, 1.303, 16.317], [8.089, 6.135, 5.57], [7.242, 4.876, 6.216], [6.955, 9.258, 13.561], [4.348, 1.584, 9.742], [3.012, 9.528, 12.597], [6.336, 0.711, 5.314], [3.807, 8.134, 10.59], [3.282, 5.546, 10.778], [6.229, 2.314, 7.353], [4.289, 8.944, 14.681], [3.337, 3.845, 12.848], [0.662, 1.818, 6.827], [0.393, 9.435, 6.22], [3.767, 2.085, 8.288], [6.037, 2.273, 5.755], [2.039, 2.406, 6.251], [8.977, 3.139, 8.025], [6.831, 1.205, 8.354], [0.123, 1.097, 12.717], [0.237, 0.528, 5.921], [6.647, 10.227, 7.733], [4.456, 2.57, 5.615], [3.451, 2.866, 6.87], [10.34, 8.88, 11.385], [1.895, 8.942, 5.778], [2.455, 4.454, 11.589], [9.952, 2.892, 6.742], [6.951, 3.549, 5.244], [3.434, 4.455, 7.152], [9.718, 8.455, 5.626], [8.378, 7.651, 6.162], [4.332, 2.646, 10.948], [1.72, 3.505, 10.498], [3.227, 8.516, 6.633], [6.06, 6.054, 17.708], [1.508, 5.342, 12.592], [10.167, 10.018, 12.447], [3.613, 6.975, 6.306], [9.028, 9.69, 15.251], [5.704, 6.534, 11.107], [6.135, 9.835, 6.235], [8.644, 6.172, 10.065], [0.512, 7.299, 9.071], [0.131, 7.495, 12.107], [0.296, 9.447, 7.833], [5.799, 5.492, 6.61], [4.638, 2.805, 12.583], [1.392, 9.291, 10.465], [1.332, 0.182, 22.226], [5.167, 8.936, 21.747], [8.832, 9.103, 18.03], [10.464, 0.185, 23.699], [1.059, 0.059, 19.921], [9.169, 1.931, 23.327], [1.331, 7.182, 22.225], [9.169, 8.93, 23.329], [8.994, 7.015, 19.513], [6.07, 1.473, 17.9], [0.956, 8.79, 18.078], [3.78, 0.231, 19.496], [5.212, 7.184, 23.705], [4.881, 8.974, 19.655], [8.024, 0.181, 23.755], [5.179, 5.608, 19.535], [2.444, 1.932, 21.943], [10.078, 5.326, 19.745], [1.148, 3.647, 20.037], [1.793, 10.107, 15.982], [10.464, 7.184, 23.7], [8.024, 3.682, 23.754], [3.916, 8.93, 23.33], [6.58, 7.182, 22.231], [1.149, 1.824, 18.014], [10.416, 5.437, 21.742], [2.304, 7.049, 18.505], [7.692, 1.932, 21.943], [4.674, 6.086, 14.82], [8.939, 1.486, 17.704], [7.637, 7.371, 17.945], [1.331, 3.682, 22.226], [2.25, 0.014, 18.019], [8.023, 7.181, 23.756], [5.212, 0.183, 23.704], [7.693, 5.433, 21.942], [9.186, 6.831, 16.757], [5.045, 1.911, 19.621], [7.694, 8.931, 21.943], [5.212, 3.683, 23.706], [3.916, 5.431, 23.332], [1.019, 7.206, 20.131], [9.124, 3.663, 19.418], [3.917, 1.93, 23.332], [7.634, 0.147, 18.476], [6.387, 7.201, 20.078], [10.417, 8.936, 21.743], [5.166, 5.436, 21.748], [3.836, 7.217, 19.919], [10.464, 3.683, 23.698], [2.771, 3.682, 23.754], [6.224, 8.979, 18.148], [3.713, 2.681, 18.462], [10.162, 1.898, 19.454], [3.405, 5.281, 18.481], [6.581, 0.181, 22.232], [6.322, 0.204, 20.128], [8.473, 3.953, 15.591], [7.055, 6.194, 13.441], [2.772, 0.181, 23.754], [2.103, 3.703, 18.112], [10.416, 1.936, 21.741], [2.445, 8.932, 21.939], [9.01, 0.225, 19.976], [9.168, 5.431, 23.328], [6.58, 3.682, 22.231], [5.165, 1.937, 21.748], [3.131, 0.137, 14.392], [6.923, 7.993, 15.879], [2.771, 7.181, 23.753], [10.15, 8.92, 19.652], [2.444, 5.432, 21.941], [0.75, 5.448, 18.133], [3.514, 8.755, 18.025], [6.183, 2.565, 15.522], [7.51, 5.195, 11.647], [0.182, 8.486, 15.988], [4.092, 0.818, 16.216], [5.947, 3.743, 20.042], [4.397, 1.478, 13.437], [1.54, 1.079, 13.47], [1.727, 4.051, 16.122], [6.813, 0.158, 15.928], [6.006, 3.65, 12.81], [8.518, 1.792, 15.463], [10.136, 5.06, 16.131], [2.39, 6.973, 16.415], [6.495, 4.702, 14.889], [5.561, 7.702, 13.197], [4.681, 7.783, 16.378], [9.491, 1.822, 13.567], [2.604, 5.478, 14.792]]}, "structure_after_r2SCAN": {"cell_angstrom": [10.5, 10.5, 29.0], "elements": "O O Si Si O O O O O Si O O O Si Si Si O O Si O Si O O Si O Si O Si O O O O O O O Si Si O Si O Si Si Si O O O Si Si O Si O O O O Si O O Si O O O O O O Si O O O O O Si O Hf O O O O Hf Hf Hf O O O O O Hf O Hf O Hf O O O O Hf Hf O O Hf O O O Hf Hf Hf O O O O Hf O O Hf O O Hf Hf O O O O O O O O Hf O Hf O O O O Hf O O O Hf Hf O Hf O O Hf O O O O Gd Gd O O O O O O O Gd Gd O Gd Gd Gd O Gd", "tags": "01011100010100111110101100111011011000000010000101000001101110110101001122121222111121212111222212121112122211222112112212211112111212212221121211111111111111111111", "positions_angstrom": [[4.548, 9.423, 6.285], [9.864, 3.541, 9.319], [1.286, 8.733, 8.894], [0.573, 2.551, 9.81], [0.421, 6.699, 14.352], [3.509, 0.305, 10.231], [8.358, 1.677, 8.456], [8.595, 7.397, 7.749], [8.01, 4.345, 7.561], [4.338, 6.684, 10.242], [7.079, 8.586, 5.796], [0.135, 1.601, 11.008], [4.397, 6.359, 8.672], [4.321, 5.8, 7.176], [7.317, 9.506, 14.857], [2.969, 9.544, 11.066], [9.261, 8.823, 10.068], [9.367, 5.194, 12.808], [0.039, 6.226, 12.823], [0.946, 1.65, 8.438], [9.315, 7.333, 9.232], [2.76, 8.645, 8.207], [5.93, 1.232, 9.674], [5.408, 1.466, 16.125], [8.089, 6.135, 5.57], [7.242, 4.876, 6.216], [6.928, 9.43, 13.316], [4.344, 1.616, 9.748], [2.664, 9.595, 12.581], [6.336, 0.711, 5.314], [3.795, 8.2, 10.662], [3.23, 5.637, 10.728], [6.229, 2.314, 7.353], [4.242, 9.206, 14.465], [3.28, 3.938, 12.768], [0.662, 1.818, 6.827], [0.393, 9.435, 6.22], [3.767, 2.085, 8.288], [6.037, 2.273, 5.755], [2.039, 2.406, 6.251], [8.977, 3.139, 8.025], [6.831, 1.205, 8.354], [0.017, 1.223, 12.623], [0.237, 0.528, 5.921], [6.647, 10.227, 7.733], [4.456, 2.57, 5.615], [3.451, 2.866, 6.87], [10.271, 9.001, 11.311], [1.895, 8.942, 5.778], [2.405, 4.525, 11.506], [9.952, 2.892, 6.742], [6.951, 3.549, 5.244], [3.434, 4.455, 7.152], [9.718, 8.455, 5.626], [8.378, 7.651, 6.162], [4.336, 2.748, 10.881], [1.721, 3.534, 10.431], [3.227, 8.516, 6.633], [5.963, 6.087, 17.396], [1.418, 5.422, 12.446], [10.125, 10.108, 12.408], [3.613, 6.975, 6.306], [8.862, 9.93, 15.117], [5.701, 6.57, 11.049], [6.135, 9.835, 6.235], [8.652, 6.218, 10.111], [0.512, 7.299, 9.071], [0.051, 7.582, 11.959], [0.296, 9.447, 7.833], [5.799, 5.492, 6.61], [4.593, 2.908, 12.525], [1.346, 9.36, 10.412], [1.124, 0.307, 21.944], [4.959, 9.061, 21.464], [8.631, 9.211, 17.792], [10.256, 0.311, 23.416], [0.865, 0.18, 19.672], [8.961, 2.057, 23.044], [1.123, 7.307, 21.942], [8.961, 9.055, 23.046], [8.826, 7.136, 19.244], [5.91, 1.583, 17.693], [0.757, 8.91, 17.848], [3.592, 0.393, 19.286], [5.004, 7.31, 23.422], [4.682, 9.124, 19.407], [7.816, 0.307, 23.472], [5.014, 5.719, 19.255], [2.236, 2.057, 21.66], [9.912, 5.452, 19.466], [0.953, 3.805, 19.787], [1.628, 10.252, 15.801], [10.256, 7.31, 23.417], [7.816, 3.808, 23.471], [3.708, 9.056, 23.048], [6.372, 7.307, 21.949], [0.959, 1.975, 17.808], [10.209, 5.563, 21.459], [2.141, 7.179, 18.276], [7.484, 2.057, 21.66], [4.552, 6.357, 14.636], [8.753, 1.594, 17.501], [7.464, 7.494, 17.712], [1.124, 3.807, 21.943], [2.05, 0.166, 17.847], [7.815, 7.306, 23.473], [5.004, 0.309, 23.421], [7.485, 5.558, 21.659], [8.971, 6.906, 16.506], [4.86, 2.041, 19.373], [7.486, 9.056, 21.66], [5.004, 3.809, 23.423], [3.708, 5.557, 23.049], [0.833, 7.324, 19.872], [8.949, 3.794, 19.16], [3.709, 2.056, 23.049], [7.455, 0.259, 18.252], [6.217, 7.306, 19.779], [10.209, 9.062, 21.46], [4.958, 5.562, 21.465], [3.696, 7.335, 19.633], [10.256, 3.808, 23.415], [2.563, 3.808, 23.471], [6.016, 9.101, 17.896], [3.544, 2.813, 18.219], [9.954, 2.032, 19.209], [3.247, 5.4, 18.236], [6.373, 0.306, 21.949], [6.126, 0.317, 19.872], [8.29, 4.064, 15.544], [7.011, 6.279, 13.45], [2.564, 0.307, 23.471], [1.936, 3.832, 17.894], [10.209, 2.062, 21.458], [2.237, 9.058, 21.656], [8.823, 0.334, 19.734], [8.96, 5.557, 23.045], [6.372, 3.808, 21.949], [4.957, 2.062, 21.465], [2.97, 0.302, 14.266], [6.774, 8.177, 15.634], [2.563, 7.307, 23.47], [9.953, 9.03, 19.394], [2.236, 5.558, 21.658], [0.602, 5.594, 17.87], [3.276, 8.944, 17.866], [5.918, 2.784, 15.394], [7.462, 5.169, 11.704], [0.027, 8.632, 15.741], [3.895, 0.95, 16.079], [5.768, 3.87, 19.781], [4.293, 1.552, 13.313], [1.42, 1.324, 13.382], [1.627, 4.149, 15.919], [6.592, 0.333, 15.674], [5.943, 3.744, 12.775], [8.304, 1.94, 15.254], [10.02, 5.174, 15.839], [2.287, 7.14, 16.228], [6.331, 4.978, 15.074], [5.541, 7.812, 13.065], [4.501, 8.057, 16.19], [9.326, 1.964, 13.36], [2.545, 5.604, 14.625]]}, "run_times": ["melt and quench of 2 cells with the learned potential PET-MAD, 64 runs (164 atoms): 2,354 to 4,982 s each on 4 vCPUs (AMD EPYC, Intel Xeon).", "r²SCAN relaxation in VASP, 128 runs (164 atoms): 1,077 to 14,718 s each on 16 vCPUs (AMD EPYC, Intel Xeon).", "HSE06 single point in VASP, 4 runs (164 atoms): 1,086 to 1,858 s each on 16 vCPUs (AMD EPYC)."]}